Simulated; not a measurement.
{"formula": "AlAs", "space_group": "F-43m", "property": "the optical frequencies, with the atoms that move in each", "method": {"name": "lattice dynamics at Γ, starting from the crystal as relaxed in HSE06", "program": "our DFT code", "run_in": "HSE06", "as_run": ["Our DFT code calculated the vibrations at Γ by perturbation theory in HSE06, for the relaxed crystal."], "in_general": "The harmonic frequencies at the zone centre of the primitive cell are calculated in the ground state's own method and magnetic order, for a metal or an insulator. They leave out the longitudinal shift, anharmonicity and the rest of the zone, so they can't show that a crystal is stable. Against 15 or more crystals' measurements, r²SCAN's and HSE06's highest frequency was typically 2 or 3% off, more if soft. Our DFT code gives the force constants, or VASP the forces on displaced atoms, from which our own scripts take them. The scripts impose the crystal's symmetry and the acoustic sum rule, and find the modes."}, "notes": ["Our DFT code calculated the vibrations at Γ by perturbation theory in HSE06, for the relaxed crystal."], "values": {"lowest_optical_vibration_at_Γ_in_cm⁻¹": 361, "highest_vibration_at_Γ_without_the_longitudinal_shift_in_cm⁻¹": 361}, "structure": {"cell": {"a": 5.684}, "sites": [["Al", "4a", 0, 0, 0], ["As", "4c", 0.25, 0.25, 0.25]], "relaxed_in": "HSE06", "starting_structure": "a measured one from the Crystallography Open Database"}, "notes_on_the_results": {"notes": ["Optical vibrations at Γ in cm⁻¹: 361 (×3). Its kinetic energy is 74% Al and 26% As. In a polar crystal these are the transverse frequencies.", "Each element's frequency in cm⁻¹, if one of its atoms moved in every primitive cell, all in step, with the other atoms held, as a root mean square over sites and directions: Al 310 and As 186. The root mean square of all the frequencies at Γ, with the three acoustic ones as zero, is 256 cm⁻¹."]}, "run_times": {"this_calculation": ["Our DFT code, HSE06 DFPT Γ-point phonons with their ground state (2 atoms, 7×7×7 k-mesh): 27 s on 16 vCPUs (Intel Xeon)."]}}